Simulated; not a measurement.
{"formula": "YTaFe", "space_group": "P4/nmm", "property": "electric field gradients and quadrupole couplings", "method": {"name": "r²SCAN", "program": "dft", "known_error": "In our tests on 74 crystals, none a known magnet or with a U, 83 quadrupole couplings lay typically 10% from the measured ones, but small ones can be far off, and in four salts with nearly degenerate d orbitals Fe's Mössbauer splittings were mostly 1.6 to 3 times too large."}, "notes": ["The gradients are for atoms at rest. Vzz is the tensor's principal value of largest size. A coupling is the size of eQVzz/h, for the isotope's tabulated quadrupole moment Q (Stone, IAEA, INDC(NDS)-0833, 2021).", "Spin–orbit coupling is left out, which can move the gradients at and beside Ta. In our tests it moved some heavy elements' by next to nothing, and Bi's in Bi₂Se₃ by over half.", "The gradients are those of the magnetic state, whose order, uneven filling of the orbitals or slight distortion can give a site a gradient or an asymmetry that the structure's symmetry forbids. Where it makes a site's atoms differ, the largest is given. An NQR line leaves out the hyperfine field of that order, which would split it.", "The remaining notes are on the crystal's structure and ground state.", "r²SCAN puts the magnetic metals Cr, Fe and Co too low in energy beside many of their compounds, so one that has been made can seem unstable, most of all where that element is among its competing phases.", "r²SCAN can give a metal moments that are too large, or that the real one lacks, and can choose the wrong order."], "caution": "Some of these results are doubtful; see the notes after them.", "structure": {"origin_choice": 2, "cell": {"a": 4.356, "c": 6.386}, "sites": [["Y", "2c", 0.25, 0.25, 0.3625], ["Ta", "2a", 0.75, 0.25, 0], ["Fe", "2c", 0.25, 0.25, 0.8059]], "relaxed_in": "r²SCAN", "starting_structure": "a calculated one from the Alexandria database"}, "values": {"sites": {"Y": {"Vzz_1e21_V_per_m2": 2.66, "asymmetry": 0.0}, "Ta": {"Vzz_1e21_V_per_m2": 22.6, "asymmetry": 0.0, "Vzz_axis": "along c", "isotope": "181Ta", "quadrupole_coupling_size_MHz": 1732, "highest_NQR_line_MHz": 371}, "Fe": {"Vzz_1e21_V_per_m2": 4.66, "asymmetry": 0.0}}}, "ground_state": {"method": "r²SCAN", "program": "dft", "energy_above_hull_meV_per_atom": 179, "magnetic_order": "antiferromagnetic"}, "notes_on_the_results": {"notes": ["By Löwdin's projections, Ta's d orbitals hold 4.19 electrons, and dxy + dx²−y² − (dxz + dyz)/2 − dz² is +0.04, with z along the axis of Vzz. These counts move charge from anions to cations, so they compare only between sites with like neighbours, and to about 0.03 electron. A positive imbalance makes Vzz more positive, but uneven p orbitals, which aren't counted, often outweigh it.", "At Y and Fe, a coarser mesh of k-points may change the gradient by up to a quarter, or by 0.04 × 10²¹ V/m² where it is small."]}, "run_times": {"this_property": ["r²SCAN single point with electric field gradients, 2 runs (6 atoms, spin-polarised): 62 s (1,536 k-points) and 1.8 min (3,042 k-points) on 16 vCPUs (Intel Xeon).", "r²SCAN single point (6 atoms, 720 k-points, spin-polarised): 2.5 min on 4 vCPUs (Intel Xeon).", "Together these used 55 vCPU-minutes."]}}